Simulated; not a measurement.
{"formula": "C14H8AuFeN7", "space_group": "C2/m", "property": "band gap", "method": {"name": "HSE06, without phonons or spin–orbit coupling, but for the values that name the coupling", "program": "dft", "known_error": "In our tests on eight compounds of Cr, Fe, Co or Ni without moments, HSE06's gap was always wider than the measured one, by 0.5 to 2.3 eV, about as much as it lay above plain r²SCAN's."}, "notes": ["If this gap lies between the filled and the empty d levels of Fe, HSE06 may overstate it, since in pyrite it sets such levels over 1 eV farther apart than GW does (Zhang and Jiang, 2021, Front. Chem. 9, 747972).", "HSE06's band edges were sought on its k-mesh, at points where the ground state's bands lie at or near their edges, and where its own levels pointed to a narrower gap. So a place that symmetry doesn't fix is usually taken from those bands, and is only rough.", "The change that spin–orbit coupling makes to the gap is from HSE06 made self-consistent with it.", "Coordinates of k are in the reciprocal axes of the conventional cell."], "structure": {"cell": {"a": 11.238, "b": 15.065, "c": 9.977, "beta": 124.3}, "sites": [["Fe", "4i", 0.2115, 0, 0.141], ["Au", "4i", 0.1813, 0, 0.6216], ["C", "4i", 0.188, 0, 0.4293], ["C", "4i", 0.1972, 0, 0.828], ["C", "8j", 0.0158, 0.3818, 0.6832], ["C", "8j", 0.0203, 0.223, 0.6859], ["C", "8j", 0.0576, 0.3017, 0.3631], ["C", "8j", 0.1116, 0.1762, 0.0759], ["C", "8j", 0.1692, 0.228, 0.7801], ["C", "8j", 0.235, 0.3108, 0.8228], ["N", "4g", 0, 0.2327, 0], ["N", "4i", 0.2046, 0, 0.3244], ["N", "4i", 0.2127, 0, 0.9533], ["N", "8j", 0.0711, 0.0905, 0.0484], ["N", "8j", 0.1592, 0.3885, 0.7745], ["H", "8j", 0.0331, 0.1589, 0.3471], ["H", "8j", 0.0445, 0.4429, 0.3551], ["H", "8j", 0.1742, 0.303, 0.4356], ["H", "8j", 0.2368, 0.1694, 0.8244]], "relaxed_in": "r²SCAN+rVV10", "starting_structure": "a measured one from the Crystallography Open Database"}, "values": {"band_gap_eV": 2.86, "gap_type": "indirect", "valence_top_at": "Γ", "conduction_bottom_at": "zone-boundary point k = (0, 1, 0)", "least_direct_gap_eV": 2.93, "least_direct_gap_at": "near k = (0, 0.39, 0)", "band_gap_with_spin_orbit_eV": 2.82, "least_direct_gap_with_spin_orbit_eV": 2.91}, "ground_state": {"method": "r²SCAN+rVV10", "program": "dft", "energy_above_hull_meV_per_atom": 211, "band_gap_eV": 1.73, "band_gap_with_spin_orbit_eV": 1.7, "magnetic_order": "none"}, "notes_on_the_results": {"notes": ["The remaining notes are on the crystal's structure and ground state.", "Its volume ends 6% smaller than in the measured structure from which it began. The calculation leaves out thermal and zero-point expansion."]}, "run_times": {"this_property": ["HSE06 single point with band energies (62 atoms, 16 k-points, bands at 3 k-points): 51 s on 32 vCPUs (AMD EPYC).", "HSE06 single point with band energies (62 atoms, 9 k-points, bands at 2 k-points): 38 s on 16 vCPUs (AMD EPYC).", "HSE06+SOC single point with band energies (62 atoms, 9 k-points, bands at 2 k-points): 2.6 min on 32 vCPUs (AMD EPYC).", "Together these used 2.0 vCPU-hours."]}}